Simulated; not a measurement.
{"film": "amorphous In–Ta oxide (In:Ta = 5:1)", "defect": "one added H", "series": "Added H atoms in amorphous In–Ta oxide (In:Ta = 5:1), from site to site", "method": "Plane-wave PAW DFT in our DFT code, at the one k-point (¼, ¼, ¼) and at the film's own fixed lattice. r²SCAN found the structures, with the middle of a smooth cutoff at 330 eV in the searches and then at 540 eV. HSE06, DD-PBE0 and HISS are single points at those structures, at 510 eV. DD-PBE0 has 1/ε∞ = 0.243 of exact exchange, by the film's calculated ε∞, and HISS is a double range-separated hybrid. An even number of electrons was relaxed without spin, and then tested for a lower magnetic state in r²SCAN, but in the hybrids' single points only at saddles with a narrow gap, and where Ta has about a fifth or more of r²SCAN's highest filled level. \"HSE06, relaxed\" is no single point, but has each structure converged again in HSE06. At each charge DFT relaxed starting structures about the site, and for a full shell that stayed there a learned potential proposed more. The lowest form at the site was taken, which needn't be the lowest in the cell. Where hops were searched, it then settled, step by step, into any lower minimum that it reaches with its electrons kept, either over less than 0.2 eV or, if that minimum is no hop away, by a way no higher than its lowest hop. Values are for the settled form unless they say otherwise. No search was made for single electrons on one or two Ta ions, which r²SCAN may not hold. H was searched throughout one sphere, of radius 3.5 Å about an O, so its forms lie at different places. At +1 it's a hydroxyl. At −1 it was searched as H⁻ on metal, and separately as a hydroxyl beside two electrons that metals trap within 4.2 Å of the H, and a level takes the lower of those in each method unless it says otherwise. That second search mostly began by drawing two metals together as the O between them made way, or by making room for a lone pair on any Sn, Sb or Ge. It had no learned potential, hops or settling, so how fast its form arises is unknown, and charge 0 wasn't started from it. A formation energy has the Fermi level at the conduction edge, counts O from ½O₂ and H from ½H₂ at rest, and has Kumagai and Oba's correction for a charge's images. A level (q/q′) is the Fermi level at which those charges tie. Levels are counted from the same method's conduction edge in the perfect cell, with its atoms at rest, so a negative one is in the gap and a positive one in the band. That edge is at Γ, from a 2×2×2 mesh. Electrons that spread over more than a quarter of the atoms are the band's, and give no value. Atoms' shares and charges, lengths and harmonic wavenumbers are r²SCAN's. A free energy adds the ideal gas and three modes for each atom that comes or goes, and no other change in the film's vibrations or edges. To see whether the glass itself had relaxed, each full shell's form was undone, with any missing O put back in the best of up to 25 holes. A form one hop away wasn't, and may include such a gain. It's the end of one of the lowest few hops, and others may end lower. A metal counts as bonded to O and to H within 2.65 and 2.45 Å for In and 2.6 and 2.3 Å for Ta. A bond to O is broken or made if it passes that by 0.15 Å on both sides. Coordinates are in Å from the O, the vacant site, the H or the middle of two H.", "film's_making": "The film is modelled by 6 cubic and periodic cells of 160 atoms, with no surface and no hydrogen of their own. They're fully oxidised (In at +3, Ta at +5), so no cation dopes them, and they have no carriers. A learned potential cooled each from a melt, at 30 K/ps from 1,900 to 700 K, at no pressure. Its cations began mixed at random, and cells so small can't show whether they would separate. r²SCAN relaxed the cells to zero pressure, though a cube keeps a shear stress, mostly of 1 to 2 GPa, and aged them: it put a vacancy (neutral, and +2) or a proton at each O, or a hydride beside each metal atom, relaxed, undid that and relaxed again, and kept forms that were over 0.04 eV lower with no O–O or metal–metal bond. A wider search can still find lower ones. A sputtered or ALD film isn't made so, and its structure may differ.", "known_errors": "A random sample of defects was repeated, across some tens of amorphous oxides of In or Sn with various other cations. At the same structures, 34 r²SCAN levels differed in VASP by 0.03 eV, and 70 formation energies by 0.05 (root mean squares; 2 and 4% of the gap). From each method's conduction edge, 136 levels lay on average 0.53 eV higher in r²SCAN than in the RPA with G₀W₀'s edge, and 0.38 higher in HSE06 (20 and 14% of G₀W₀'s gap). DD-PBE0's and HISS's differed from the RPA's by 2 and 4% of it (root mean squares), though their gaps are 19 and 23% wider. None of those was a one-electron level, or that of a hydroxyl's own search. At 16 sites in ten oxides with other cations than In, Ga and Zn, about 50% more starts were added to r²SCAN's search for a hydroxyl at −1. Fourteen kept their energy within 0.05 eV. One came out 0.09 eV higher, and one 0.74 lower, which lowers its level by about a third of r²SCAN's gap. The following tests are of the same methods in amorphous In–Ga–Zn oxides. At 34 sites r²SCAN's search was repeated with twice the effort and another seed. Of their 60 forms, 49 kept their energy within 0.05 eV. Seven came out lower, by up to 0.4 eV (about 30% of r²SCAN's gap), and four higher, by up to 0.75. Forms in five compositions were relaxed again in cells eight times as large, in r²SCAN at the lower cutoff and with no new search. Some bare vacancies then gave their electrons to the band, and fell by 0.4 to 1.5 eV (30% of r²SCAN's gap or more), so the small cell can hold forms that a film wouldn't. They were all three neutral ones whose filled level lay within 0.3 eV of the conduction edge, three of 13 from there to 0.7, and seven of nine at +1 within 0.6, but none of 13 deeper forms. With electrons kept at the defect, 39 levels moved by 0.05 eV (root mean square; 4% of that gap), and 81 formation energies by 0.06, but 20 others, in which more than five atoms move over 0.5 Å, by 0.18 (15%). Those tests were made before the hydroxyl was searched at −1. With about twice the starts its energy stayed within 0.05 eV at 17 of 24 sites, fell at six, by up to 0.3 eV (about 25% of r²SCAN's gap), and rose at one, by 0.4. A site then also starts from the whole cell's other minima, which lowered about one in eight, by a median of 0.3 eV and up to 1.2. Others may be missed by as much. In cells eight times as large, 20 forms with two electrons trapped beside one H were relaxed again too. Five of the nine whose filled level lay over r²SCAN's conduction edge or within 0.3 eV of it gave them to the band, but none of 11 deeper ones. With their electrons kept, their levels moved by 0.05 eV (root mean square; 3% of r²SCAN's gap). With the hydroxyl, 13 r²SCAN levels differed in VASP by 0.02 eV (2% of the gap), and 11 lay on average 0.57 eV over the RPA's, HSE06's 0.36 over, DD-PBE0's 0.04 under and HISS's 0.06 over (19, 12, 1 and 2% of G₀W₀'s gap). The correction for images puts its whole charge at the H, which by a model of two point charges lowers its level by about 0.02 eV.", "lab_check": "Nothing that this method gives for defects in this film has been checked against measurements. Against six measured amorphous oxides with Sn or Mg, HSE06's gaps were on average 31% too narrow, and HISS's and DD-PBE0's 12 and 15% off (root mean squares). What follows is of the same method in oxides of In, Ga and Zn alone. We found no measured thermodynamic level or formation energy of this defect in an amorphous film, so those and their trends with composition are unchecked. r²SCAN and HSE06 make H a shallow donor in crystalline ZnO, In₂O₃ and β-Ga₂O₃, as H or muonium is observed to be, while DD-PBE0 and HISS put its (+1/−1) level 0.3 eV under β-Ga₂O₃'s conduction edge. In dense amorphous InGaZnO₄ each method makes the lowest H⁺ stabler than the lowest H⁻ up to the conduction edge, in all eight cells, and in HSE06 no neutral atom was stable at any of 58 sites, as measured carriers and muons imply. A hydroxyl beside two trapped electrons, which was searched after that check, is stabler than the cell's lowest H⁺ at the edge in one of them in DD-PBE0 and HISS, and in none in r²SCAN or HSE06. With no bar set, H⁻'s filled level there (at the 50 or so sites where it stood out from the valence band) was on average 27% shallower in HSE06 than a measured state that grows with H but may be OH's, and 3 to 6% deeper in HISS and DD-PBE0. Five of hydrogen's harmonic wavenumbers in crystalline ZnO and In₂O₃ were 5.3% from measured ones in r²SCAN (root mean square, with the stretches' anharmonicity taken out), which just misses our bar of 5%. HSE06's gap of amorphous InGaZnO₄ is 21% under measured ones, and DD-PBE0's and HISS's are 8 to 9% over.", "cell": {"atoms": "In50 Ta10 O100", "side_Å": 12.75, "film's_density_g/cm³": 7.25}, "site": "cell 3, site 96, an O that was chosen at random, apart from its cell's others", "cell's_gap_eV": {"r²SCAN": 1.5, "HSE06": 2.47, "DD-PBE0": 3.11, "HISS": 3.39, "HSE06, relaxed": 2.59}, "calculated_static_permittivity_in_the_correction": 18.8, "charges": [{"charge": "+1", "starting_structures": "63, of which 18 went to another place or bonding", "hydrogen_is": "a hydroxyl", "hydrogen": [{"nearest_O_Å": 0.975, "next_O_Å": 2.0, "between_those_O_Å": 2.97, "nearest_O's_metals": "Ta at 2.08 Å (6 O), In at 2.20 Å (6 O)", "Bader_charge_e": 0.61}], "from_the_chosen_site_Å": 3.3, "film's_change": {"furthest_move": "In by 1.04 Å", "move_over_0.5_Å": "1 In", "bonds_broken": "4 In–O", "bonds_made": "3 In–O"}, "atoms_within_3.5_Å_xyz": "H 0.00 0.00 0.00; O -0.18 -0.02 -0.96; O 0.52 -0.09 1.93; O 2.35 -0.70 -0.36; O -2.10 0.89 1.12; Ta 1.57 0.18 -2.06; In -2.21 0.84 -1.12; O -1.47 -1.73 1.73; O 1.73 2.03 -1.14; Ta 2.25 -1.05 1.61; Ta -1.43 -0.07 2.66; O -2.99 -1.12 -1.08; O 0.52 3.07 1.38; O 2.81 1.36 1.38; O -1.52 2.99 -0.73; In -1.84 -2.81 -0.88", "H's_wavenumbers_cm⁻¹": [3561, 1046, 651], "formation_energy_eV": {"r²SCAN": -0.96, "HSE06": -0.89, "DD-PBE0": -0.59, "HISS": -0.68, "HSE06, relaxed": -0.81}, "of_which_the_images'_correction_in_r²SCAN_eV": 0.07, "to_add_for_a_free_energy_eV": {"for its H, against 0.05 bar of H₂": {"100 °C": 0.44}}}, {"charge": "0", "searched_without": "any start from the hydroxyl beside trapped electrons, which with one electron may be a form too, and the lowest", "starting_structures": "2, of which 2 gave electrons to the conduction band", "no_form": "r²SCAN found none here, and the hybrids weren't tried."}, {"charge": "−1", "searched_as": "H⁻ on metal", "starting_structures": "45, of which 8 went to another place or bonding and 18 gave electrons to the conduction band", "hydrogen_is": "H on metal", "hydrogen": [{"nearest_O_Å": 2.149, "its_metals": "Ta at 1.77 Å (7 O), In at 2.05 Å (5 O), In at 2.14 Å (6 O)", "Bader_charge_e": -0.49}], "from_the_chosen_site_Å": 2.54, "film's_change": {"furthest_move": "O by 0.94 Å", "move_over_0.5_Å": "2 O", "bonds_broken": "2 In–O", "bonds_made": "2 In–O"}, "atoms_within_3.5_Å_xyz": "H 0.00 0.00 0.00; Ta -1.31 1.19 -0.05; In 1.63 0.66 1.05; In -0.87 -1.74 0.87; O 1.84 0.19 -1.10; O -1.97 -0.70 -0.59; O -1.38 0.22 1.78; O 0.33 2.21 0.58; O -0.56 0.83 -2.09; O 1.31 -1.33 1.62; O 0.30 -2.38 -0.71; Ta 0.82 -1.05 -2.13", "H's_wavenumbers_cm⁻¹": [1831, 1363, 1084], "highest_filled_Kohn–Sham_level_with_over_8%_on_H,_where_near_or_over_the_valence_edge_eV": {"r²SCAN": -1.28, "HSE06": -2.08, "DD-PBE0": -2.72, "HISS": -2.91, "HSE06, relaxed": -2.13}, "formation_energy_eV": {"r²SCAN": 1.89, "HSE06": 1.8, "DD-PBE0": 1.5, "HISS": 1.53, "HSE06, relaxed": 1.78}, "of_which_the_images'_correction_in_r²SCAN_eV": 0.07, "to_add_for_a_free_energy_eV": {"for its H, against 0.05 bar of H₂": {"100 °C": 0.38}}}, {"charge": "−1", "searched_as": "a hydroxyl beside two trapped electrons", "starting_structures": "77, of which 44 gave electrons to the conduction band, 16 went to another place or bonding and 5 trapped their charge elsewhere in the film", "hydrogen_is": "a hydroxyl", "hydrogen": [{"nearest_O_Å": 0.996, "next_O_Å": 1.58, "between_those_O_Å": 2.58, "nearest_O's_metals": "In at 2.12 Å (6 O), In at 2.12 Å (6 O)", "Bader_charge_e": 0.59}], "trapped_electrons": {"of_the_highest_filled_level": "In with 4 O has 18% (and gains 0.58 e), In with 5 O has 10% (and gains 0.33 e), In with 5 O has 9% (and gains 0.27 e)", "closest_of_those_metals": "In–In at 2.93 Å, against 3.33 in the perfect film"}, "from_the_chosen_site_Å": 3.23, "film's_change": {"furthest_move": "O by 1.60 Å", "move_over_0.5_Å": "3 O", "bonds_broken": "4 In–O"}, "atoms_within_3.5_Å_xyz": "H 0.00 0.00 0.00; O 0.72 0.51 -0.46; O -1.26 -0.73 0.62; In -0.91 0.84 1.95; In 0.88 -1.02 -1.93; O 0.76 -0.33 2.33; In 0.02 2.46 -0.92; O -1.92 1.72 -0.79; O 1.62 -2.27 -0.33; In -2.66 -0.25 -0.96; O -1.30 -0.66 -2.53; In 0.77 -2.36 1.67; O -0.37 2.82 1.26; O 2.93 -0.20 -1.77; O -1.35 -3.10 -0.64", "H's_wavenumbers_cm⁻¹": [3021, 1317, 844], "trapped_electrons'_Kohn–Sham_level_eV": {"r²SCAN": -0.28, "HSE06": -0.76, "DD-PBE0": -1.38, "HISS": -1.2, "HSE06, relaxed": -0.84}, "formation_energy_eV": {"r²SCAN": 1.63, "HSE06": 1.32, "DD-PBE0": 1.04, "HISS": 1.07, "HSE06, relaxed": 1.29}, "of_which_the_images'_correction_in_r²SCAN_eV": 0.07, "to_add_for_a_free_energy_eV": {"for its H, against 0.05 bar of H₂": {"100 °C": 0.44}}, "relaxed_at_+1,_in_r²SCAN_at_the_lower_cutoff": {"over_the_form_given_at_+1_eV": 0.8, "film's_furthest_atom_from_its_first_place_Å": 0.54}}], "level_(+1/−1)_from_the_conduction_edge_eV": {"r²SCAN": 1.3, "HSE06": 1.1, "DD-PBE0": 0.81, "HISS": 0.87, "HSE06, relaxed": 1.05}, "that_level_with_each_form_at_−1_eV": {"searched as H⁻ on metal": {"r²SCAN": 1.43, "HSE06": 1.34, "DD-PBE0": 1.04, "HISS": 1.1, "HSE06, relaxed": 1.29}, "searched as a hydroxyl beside two trapped electrons": {"r²SCAN": 1.3, "HSE06": 1.1, "DD-PBE0": 0.81, "HISS": 0.87, "HSE06, relaxed": 1.05}}, "stable_charge_at_the_conduction_edge,_before_any_hop": {"r²SCAN": "+1", "HSE06": "+1", "DD-PBE0": "+1", "HISS": "+1", "HSE06, relaxed": "+1"}, "those_methods_agree_on_it": true, "repeats": [{"method": "Exact exchange with RPA correlation in our DFT code, on r²SCAN's orbitals, with a screening cutoff of 200 eV and at the same k-point and structures. The program warns of so coarse a mesh, but in one InGaZnO₄ cell a 2×2×2 one moved a level and two barriers by under 0.01 eV (about 1% of a barrier). The gap and the edge are G₀W₀'s, on r²SCAN, with a 2×2×2 mesh and a screening cutoff of 100 eV, and the images' correction is r²SCAN's.", "cell's_gap_eV": 2.61, "level_(+1/−1)_with_the_first_form_at_−1,_from_the_conduction_edge_eV": 0.91}], "notes": ["In the second form at −1, in r²SCAN, the highest filled level lies over the conduction edge or within 0.3 eV of it, so in a larger cell the band may take its electrons."], "note_on_the_runs": "A run of rough relaxations has up to four, with the time of all and the steps of the longest.", "run_times": ["rough r²SCAN relaxations of a search, in our DFT code, 56 runs (160 to 161 atoms): 74 to 2,969 s each on 4 vCPUs (AMD EPYC, AMD EPYC 9755, Intel Xeon).", "relaxations with a learned potential, and not DFT, 2 runs (161 atoms): 7 s each on one shared H100.", "r²SCAN relaxation and single point, in our DFT code, 6 runs (160 to 161 atoms): 250 to 399 s each on 8 vCPUs (AMD EPYC, Intel Xeon).", "single points in HSE06, DD-PBE0, HISS, with the search for lower states, in our DFT code, 4 runs (160 to 161 atoms): 48 to 71 s each on one H100.", "HSE06 relaxation and single point, in our DFT code, 4 runs (160 to 161 atoms): 26 to 29 s each on one H100.", "r²SCAN force constants by finite differences, in our DFT code, 3 runs (161 atoms): 172 to 392 s each on 8 vCPUs (AMD EPYC).", "the molecule H₂ in each method, in our DFT code (2 atoms): 69 s on one H200.", "single point with r²SCAN, then GW, in our DFT code (160 atoms): 43 s on one H100.", "single point with r²SCAN, then the RPA, in our DFT code, 2 runs (161 atoms): 92 to 97 s each on one H100.", "single points in r²SCAN, HSE06, DD-PBE0, HISS, with the search for lower states, in our DFT code (160 atoms): 132 s on one H100.", "single points in HSE06, with the search for lower states, in our DFT code (160 atoms): 40 s on one H100."]}